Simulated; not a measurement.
{"formula": "Ca5Sb3F", "space_group": "I4/mcm", "property": "band gap under pressure", "method": {"name": "r²SCAN+rVV10, from cells of slightly less and more volume with the shape and atoms relaxed, at 0 K", "program": "dft", "known_error": "In our tests of r²SCAN on nine mostly stiff crystals without moments, the gap's dE/d ln V was on average 1.0 eV from the measured one and its dE/dP 7 meV per GPa, though a soft crystal's error per GPa can be many times that."}, "notes": ["The slopes leave out spin–orbit coupling, which can change them.", "The remaining notes are on the crystal's structure and ground state.", "Without spin–orbit coupling, a narrow gap in r²SCAN+rVV10 of a compound of Sb, Te, Hg or Tl can be too wide as well as too narrow.", "With spin–orbit coupling a gap in r²SCAN+rVV10 is usually too narrow, so it needn't be nearer the real one than the gap without."], "caution": "Some of these results are doubtful; see the notes after them.", "values": {"gap_slope_with_pressure_meV_per_GPa": -50.7, "gap_slope_with_log_volume_eV": 2.24, "least_direct_gap_slope_with_log_volume_eV": null, "hydrostatic_bulk_modulus_GPa": 44.1}, "structure": {"cell": {"a": 8.442, "c": 13.827}, "sites": [["Ca", "4c", 0, 0, 0], ["Ca", "16l", 0.148, 0.648, 0.1411], ["Sb", "4a", 0, 0, 0.25], ["Sb", "8h", 0.3438, 0.8438, 0], ["F", "4b", 0, 0.5, 0.25]], "relaxed_in": "r²SCAN+rVV10", "starting_structure": "a guess, made by putting other elements into another crystal's structure, and relaxing or resizing it with learned potentials"}, "ground_state": {"method": "r²SCAN+rVV10", "program": "dft", "energy_above_hull_meV_per_atom": 0, "band_gap_eV": 0.78, "band_gap_with_spin_orbit_eV": 0.61, "magnetic_order": "none"}, "notes_on_the_results": {"notes": ["With 2% less and more volume (steps of 0.02 in ln V), and the shape and atoms relaxed, the pressure changes by +0.92 and −0.85 GPa, which is a bulk modulus of 44.1 GPa. Each 1% of volume changes a by 0.34% and c by 0.32%.", "The r²SCAN+rVV10 gap changes by −45 meV when squeezed and by +44 meV when stretched, so dE/d ln V is 2.24 eV and dE/dP is −50.7 meV per GPa.", "The least direct gap changes by −45 meV when squeezed and by +16 meV when stretched. Those make no single slope. The squeezed side alone gives a dE/d ln V of 2.24 eV and the stretched side 0.81, and neither counts as a result."]}, "run_times": {"this_property": ["r²SCAN+rVV10 relaxation in a fixed cell, 5 runs (18 atoms, 75 k-points): from 11 s (2 steps) to 20 s (3 steps) on 16 vCPUs (AMD EPYC), summing to 76 s.", "r²SCAN+rVV10 single point with band energies, 3 runs (18 atoms, 75 k-points, bands at 33 k-points): 14 to 19 s each on 16 vCPUs (AMD EPYC), summing to 48 s.", "Together these used 33 vCPU-minutes."]}}